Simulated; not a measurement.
{"formula": "LiBaYTe3", "space_group": "Cmcm", "property": "effective masses", "method": {"name": "r²SCAN+rVV10 without spin–orbit coupling or phonons, as the bare bands' conductivity masses, averaged over each edge's carriers at 300 K", "program": "The DFT code and BoltzTraP2 26.3.1", "known_error": "In our tests against HSE06 with spin–orbit coupling, r²SCAN's mean masses were 8% off for the electrons of 12 semiconductors and 13% off for the holes of nine, which were mostly too light."}, "notes": ["A carrier's mass is the harmonic mean over directions.", "The distance to the next band is the least at one k-point, among the states within 0.1 eV of the edge.", "Spin–orbit coupling on its heavy atoms can change the masses markedly.", "Coordinates of k are in the reciprocal axes of the conventional cell.", "The remaining notes are on the crystal's structure and ground state.", "The gap in r²SCAN+rVV10 is typically 20 to 30% too narrow, by our tests.", "With spin–orbit coupling a gap in r²SCAN+rVV10 is usually too narrow, so it needn't be nearer the real one than the gap without."], "structure": {"cell": {"a": 4.524, "b": 14.853, "c": 11.422}, "sites": [["Li", "4c", 0, 0.4712, 0.25], ["Ba", "4c", 0, 0.75, 0.25], ["Y", "4a", 0, 0, 0], ["Te", "4c", 0, 0.0733, 0.25], ["Te", "8f", 0, 0.3631, 0.0564]], "relaxed_in": "r²SCAN+rVV10", "starting_structure": "a calculated one, made by putting other elements into a structure from the Materials Project or the Crystallography Open Database and relaxing it with the learned potential PET-OMat"}, "values": {"electron_mass_mₑ": 0.45, "electron_masses_by_direction_mₑ": {"along a": 0.28, "along b": 0.57, "along c": 0.76}, "electron_density_of_states_mass_mₑ": 0.48, "effective_density_of_conduction_states_at_300_K_per_cm3": 8.5e+18, "conduction_bottom_at": "zone-boundary point k = (0, 1, 0)", "distance_to_the_next_conduction_band_eV": 0.45, "hole_mass_mₑ": 0.55, "hole_masses_by_direction_mₑ": {"along c": 0.31, "along a": 0.83, "along b": 0.97}, "hole_density_of_states_mass_mₑ": 0.67, "effective_density_of_valence_states_at_300_K_per_cm3": 1.4e+19, "valence_top_at": "Γ", "distance_to_the_next_valence_band_eV": 0.01}, "ground_state": {"method": "r²SCAN+rVV10", "program": "dft", "energy_above_hull_meV_per_atom": 0, "magnetic_order": "none"}, "run_times": {"this_property": ["r²SCAN+rVV10 single point with band energies, 6 runs (12 atoms, 24 k-points): from 9 s (bands at 34 k-points) to 24 s (bands at 320 k-points) on 16 vCPUs, summing to 1.8 min.", "BoltzTraP2, band interpolation and Boltzmann transport (12 atoms, 6 bands, 605 irreducible k-points): 10 s on 4 vCPUs (Intel Xeon).", "Together these used 29 vCPU-minutes."]}}